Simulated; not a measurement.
{"formula": "LaV2Al20", "space_group": "Fd-3m", "property": "relaxed structure and ground state", "method": {"name": "optB88-vdW", "program": "VASP 6.6.1", "in_general": "The crystal is relaxed with density functional theory in VASP, a plane-wave PAW code, using optB88-vdW, a nonlocal van der Waals functional, with spin. DFT starts from a learned potential's guess (PET-MAD or PET-OMat) where that lies near the starting structure, and from the starting structure too where the guess goes far. A few collinear magnetic orders are tried wherever a moment survives, and the relaxation keeps the starting symmetry unless such an order lowers it. All this is at 0 K, for perfectly ordered crystals, without zero-point energy, spin–orbit coupling or a Hubbard U. VASP gives the energies, forces and stresses, and our own optimiser moves the atoms and the cell, with the stress corrected for the finite cutoff."}, "structure": {"origin_choice": 2, "cell": {"a": 14.615}, "sites": [["La", "8a", 0.125, 0.125, 0.125], ["V", "16d", 0.5, 0.5, 0.5], ["Al", "16c", 0, 0, 0], ["Al", "48f", 0.4868, 0.125, 0.125], ["Al", "96g", 0.0585, 0.0585, 0.326]], "relaxed_in": "optB88-vdW", "starting_structure": "a measured one from the Crystallography Open Database", "before_relaxation": {"space_group": "Fd-3m", "origin_choice": 2, "cell": {"a": 14.623}, "sites": [["La", "8a", 0.125, 0.125, 0.125], ["V", "16d", 0.5, 0.5, 0.5], ["Al", "16c", 0, 0, 0], ["Al", "48f", 0.4871, 0.125, 0.125], ["Al", "96g", 0.0586, 0.0586, 0.3264]]}}, "values": {"volume_Å3_per_atom": 16.96, "density_g_per_cm3": 3.32, "formation_energy_eV_per_atom": -0.229, "band_gap_eV": 0.0, "magnetic_order": "none"}, "measured": ["Measured at 293 K: a = 14.623 Å (Kangas et al., Journal of Solid State Chemistry, 2012; COD 1562867). The relaxed volume is 0.2% smaller. In the measured cell, the relaxed fractional coordinates put every atom within 0.01 Å of its measured place."], "notes_on_the_results": {"notes": ["Relaxed LaV₂Al₂₀: space group Fd-3m, 46 atoms in the primitive cell, 16.96 Å³ per atom, 3.32 g/cm³", "Neighbours: La has 16 Al (4 at 3.16 and 12 at 3.24 Å). V has 12 Al (6 at 2.59 and 6 at 2.82 Å) [icosahedron]. Al1 has 12 Al at 3.13 Å and 2 La at 3.16 Å. Al2 has 2 V at 2.59 Å and 10 Al (2 at 2.72, 4 at 2.85 and 4 at 2.86 Å). Al3 has 10 Al at 2.72 to 3.13 Å, 1 V at 2.82 Å and 1 La at 3.24 Å.", "Formation energy: −0.229 eV per atom, from double hcp La (space group P6_3/mmc), bcc V (space group Im-3m) and fcc Al (space group Fm-3m).", "Magnetism: no moments survive from a start with parallel spins.", "Band gap (optB88-vdW): none, so it is a metal. The density of states at the Fermi level, averaged over about 0.1 eV, is 0.33 per eV per atom."]}, "run_times": {"this_calculation": ["The learned potential PET-OMat, first guess at the structure, which DFT may not use (46 atoms): 14 s on 4 vCPUs (AMD EPYC).", "VASP, optB88-vdW single point, 2 runs (46 atoms): 2.1 min (2×2×2 k-mesh, spin-polarised, light settings) and 3.8 min (4×4×4 k-mesh) on 32 vCPUs (AMD EPYC).", "The learned potential PET-OMat, finite-difference Hessian to precondition DFT's relaxation (46 atoms): 13 s on 4 vCPUs (AMD EPYC).", "VASP, optB88-vdW relaxation (46 atoms, 3×3×3 k-mesh, 4 steps): 5.5 min on 32 vCPUs (AMD EPYC).", "VASP, optB88-vdW single point with band energies (46 atoms, 4×4×4 k-mesh, bands at 22 k-points): 10 min on 32 vCPUs (AMD EPYC).", "Together these used 12 vCPU-hours."]}}